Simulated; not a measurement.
{"formula": "C8H8CuN2O6", "space_group": "P2_1/c", "property": "magnetic ground state among collinear orders", "method": {"name": "r²SCAN+rVV10", "program": "dft", "known_error": "On insulators without a U in our tests, it told rightly whether a magnet has a net moment or is an antiferromagnet in 124 of 135, missed measured ordered moments by 0.4 μB on average, and gave an order to 9 of 22 that really have none. Its competing phases and elements may have used one too. Put on one zero, their energies agreed within 0.13 meV per atom in nine of ten, but about one magnetic run in fifty ended in another state."}, "notes": ["The moments are spins alone, and a site's is that within a sphere whose radius is about 0.4 of its atom's shortest bond.", "A label such as O1 counts that element's sites, in the structure's order.", "r²SCAN binds monovalent Cu in oxides too weakly against divalent Cu and the metal, by about 0.1 eV for each Cu atom in our test against measurement. So it makes Cu₂O unstable against CuO and Cu, though the real one is stable.", "Without a U, the gap in r²SCAN+rVV10 of a compound with moments on an open d shell can be several times too narrow."], "caution": "Some of these results are doubtful; see the notes after them.", "structure": {"cell": {"a": 6.267, "b": 8.281, "c": 9.8, "beta": 106.36}, "sites": [["N", "4e", 0.3009, 0.1402, 0.9266], ["H", "4e", 0.1201, 0.6412, 0.176], ["H", "4e", 0.1734, 0.6014, 0.7582], ["H", "4e", 0.4856, 0.5428, 0.1532], ["H", "4e", 0.5214, 0.673, 0.301], ["Cu", "2a", 0, 0, 0], ["C", "4e", 0.1396, 0.6969, 0.9669], ["C", "4e", 0.2215, 0.7179, 0.1279], ["C", "4e", 0.3966, 0.2285, 0.8742], ["C", "4e", 0.466, 0.6671, 0.1848], ["O", "4e", 0.0298, 0.6881, 0.3939], ["O", "4e", 0.1977, 0.6168, 0.6602], ["O", "4e", 0.1873, 0.5698, 0.9139]], "relaxed_in": "r²SCAN+rVV10", "starting_structure": "a measured one from the Crystallography Open Database"}, "values": {"magnetic_order": "ferromagnetic", "kind_of_order_is_decided_in_this_method": false, "net_moment_μB_per_formula_unit": 1.0, "magnetisation_T": 0.048, "site_moments_μB": {"Cu": 0.71, "O1": 0.05}, "list_of_orders": [{"order": "spins opposed in all of the Cu–Cu pairs at 6.27 Å and none at 6.42 Å", "energy_meV_per_magnetic_atom": 0.0}, {"order": "parallel spins", "energy_meV_per_magnetic_atom": 0}, {"order": "spins opposed in none of the Cu–Cu pairs at 6.27 Å and half at 6.42 Å", "energy_meV_per_magnetic_atom": 0.0}, {"order": "spins opposed in all of the Cu–Cu pairs at 6.27 Å and half at 6.42 Å", "energy_meV_per_magnetic_atom": 0.1}]}, "ground_state": {"method": "r²SCAN+rVV10", "program": "dft", "energy_above_hull_meV_per_atom": 252}, "notes_on_the_results": {"notes": ["By their coarse meshes of k-points, the list's energies can be several meV off.", "The lowest orders that were compared lie within 1 meV per magnetic atom of each other, so in this method the crystal would order only below about 10 K, if at all, unless other pairs of spins couple more strongly.", "Its volume ends 7% smaller than in the measured structure from which it began. The calculation leaves out thermal and zero-point expansion.", "The magnetic order is undecided, since the lowest states are too close to rank with confidence. One of them has opposed spins and no net moment, and the values are for another.", "This is the lowest state found from seven collinear starts. The list's distances and energies, per Cu, are from rougher runs with fewer k-points, on the structure relaxed from parallel spins. The list leaves out further states, from +0.1 up."]}}